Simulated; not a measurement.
{"formula": "HfTi2O", "space_group": "Cmmm", "property": "surface energy and work function", "of": {"face": "(0 2 1)", "termination": "Ti, with HfO at 0.38 Å beneath it as cut"}, "method": {"name": "r²SCAN on a slab", "program": "dft", "known_error": "In our r²SCAN tests, work functions were 0.2 eV too low on average and up to 0.7 (37 faces of 16 crystals), and five elements' mean surface energies within 21% of measurement; compounds' are untested."}, "notes": ["The surface stress is rough: in our test on one face of a metal, it went from 0.8 to 1.9 N/m with the mesh and the thickness.", "The cut breaks 25.2 Hf–Ti (3.11 to 3.12 Å), 12.6 Ti–Ti (2.88 to 3.01 Å), 8.4 Ti–O (2.08 Å) and 4.2 Hf–Hf (3.01 Å) bonds per nm², for the two new faces together.", "The slab is bare and stoichiometric. A learned potential (PET-OMat) chose its cut and starting positions, from which r²SCAN relaxed it. A reconstruction may have been missed, and no other thickness was tried.", "The values leave out spin–orbit coupling."], "structure": {"cell": {"a": 4.628, "b": 8.333, "c": 3.007}, "sites": [["Hf", "2a", 0, 0, 0], ["Ti", "4j", 0, 0.3275, 0.5], ["O", "2b", 0.5, 0, 0]], "relaxed_in": "r²SCAN", "starting_structure": "a calculated one, made by putting other elements into a structure from the Materials Project or the Crystallography Open Database and relaxing it with the learned potential PET-OMat", "slab": {"atoms": 24, "thickness_A": 14.6, "surface_cell": {"a": 4.63, "b": 5.64, "gamma": 65.8}}}, "values": {"surface_energy_J_per_m2": 2.12, "work_function_eV": 3.79, "tensile_surface_stress_averaged_over_directions_N_per_m": 1.9, "outer_atoms_move_out_from_slab_middle_A": {"Ti": -0.21}}, "ground_state": {"method": "r²SCAN", "program": "dft", "energy_above_hull_meV_per_atom": 0, "magnetic_order": "none"}, "run_times": {"this_property": ["The learned potential PET-OMat, first guess at the structure, which DFT may not use (4 atoms): 18 s on 4 vCPUs (Intel Xeon).", "The learned potential PET-OMat, screening and relaxations of candidate slabs, 3 runs (at most 112 atoms): from 20 s (1 face) to 87 s (13 faces) on 16 vCPUs, summing to 2.2 min.", "r²SCAN relaxation in a fixed cell (24 atoms, 64 k-points, cell with vacuum, 6 steps): 4 s on one H100 GPU.", "r²SCAN relaxation in a fixed cell, 3 runs (cell with vacuum, 5 steps): from 36 s (16 atoms, 96 k-points) to 51 s (32 atoms, 48 k-points) on 16 vCPUs (AMD EPYC), summing to 2.1 min.", "r²SCAN single point, 5 runs: from 18 s (8 atoms, 1,836 k-points) to 50 s (32 atoms, 108 k-points, cell with vacuum) on 16 vCPUs (AMD EPYC), summing to 3.2 min.", "r²SCAN single point, 3 runs (4 atoms): from 21 s (3,672 k-points) to 38 s (3,456 k-points) on 4 vCPUs, summing to 92 s.", "Together these used 2.1 vCPU-hours and 4 s of an H100.", "These runs were for 4 cuts of its faces together."]}}